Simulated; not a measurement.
{"formula": "La4CoNi", "space_group": "P2_1/m", "property": "electric field gradients and quadrupole couplings", "method": {"name": "r²SCAN", "program": "our DFT code", "known_error": "In our tests on 74 crystals, 83 quadrupole couplings of various elements lay typically 10% from the measured ones, and within 25% four times in five, though small ones can be far off."}, "notes": ["The gradients are for atoms at rest. Vzz is the tensor's principal value of largest size. A coupling is the size of eQVzz/h, for the isotope's tabulated quadrupole moment Q (Stone, IAEA, INDC(NDS)-0833, 2021). A site's number counts its element's sites in the structure's order.", "The gradient at Ni is less sure than the known error says. In our repeats of gradients over 0.3 × 10²¹ V/m² that passed our other checks, our DFT code's and VASP's sizes differed by over a quarter at 17 of 48 sites of Ni and 12 of 44 of Ir, against 4% of all others.", "At La1, La2, La3 and Ni, a coarser mesh of k-points may change the gradient by up to a quarter, or by 0.04 × 10²¹ V/m² where it is small.", "The remaining notes are on the crystal's structure and ground state.", "r²SCAN puts the magnetic metals Cr, Fe and Co too low in energy beside many of their compounds, so one that has been made can seem unstable, most of all where that element is among its competing phases."], "caution": "Some of these results are doubtful; see the notes after them.", "values": {"sites": {"La1": {"Vzz_1e21_V_per_m2": 9.09, "asymmetry": 0.48, "isotope": "139La", "quadrupole_coupling_size_MHz": 45.3, "highest_NQR_line_MHz": 9.47}, "La2": {"Vzz_1e21_V_per_m2": 6.16, "asymmetry": 0.5, "isotope": "139La", "quadrupole_coupling_size_MHz": 30.7, "highest_NQR_line_MHz": 6.4}, "La3": {"Vzz_1e21_V_per_m2": -8.66, "asymmetry": 0.26, "isotope": "139La", "quadrupole_coupling_size_MHz": 43.1, "highest_NQR_line_MHz": 9.18}, "Co": {"Vzz_1e21_V_per_m2": -11.3, "asymmetry": 0.13, "Vzz_axis": "at 20° to its shortest bond (to Ni)", "isotope": "59Co", "quadrupole_coupling_size_MHz": 115, "highest_NQR_line_MHz": 24.6}, "Ni": {"Vzz_1e21_V_per_m2": 10.5, "asymmetry": 0.83, "isotope": "61Ni", "quadrupole_coupling_size_MHz": 41.2, "highest_NQR_line_MHz": 22.8}}}, "structure": {"cell": {"a": 5.155, "b": 8.647, "c": 7.871, "beta": 94.23}, "sites": [["La", "2e", 0.0171, 0.25, 0.0522], ["La", "2e", 0.9406, 0.25, 0.4879], ["La", "4f", 0.4825, 0.0404, 0.7611], ["Co", "2e", 0.542, 0.25, 0.1217], ["Ni", "2e", 0.4299, 0.25, 0.4264]], "relaxed_in": "r²SCAN", "starting_structure": "a calculated one from the Alexandria database"}, "ground_state": {"method": "r²SCAN", "program": "our DFT code", "energy_above_hull_meV_per_atom": 59, "magnetic_order": "none"}, "notes_on_the_results": {"notes": ["By Löwdin's projections, Co's d orbitals hold 7.99 electrons, and dxy + dx²−y² − (dxz + dyz)/2 − dz² is −0.02, with z along the axis of Vzz. These counts move charge from anions to cations, so they compare only between sites with like neighbours, and to about 0.03 electron. A positive imbalance makes Vzz more positive, but uneven p orbitals, which aren't counted, often outweigh it.", "Where the asymmetry is near 1, Vzz's sign and axis say little."]}, "run_times": {"this_property": ["Our DFT code, r²SCAN single point with electric field gradients, 2 runs (12 atoms): 27 s (240 k-points) and 46 s (540 k-points) on 16 vCPUs (AMD EPYC).", "Our DFT code, r²SCAN single point (12 atoms, 240 k-points): 42 s on 16 vCPUs (AMD EPYC).", "Together these used 31 vCPU-minutes."]}}